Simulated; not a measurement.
{"formula": "LiAg2VSe4", "space_group": "I-42m", "property": "spin–orbit splittings at the band edges", "method": {"name": "r²SCAN with spin–orbit coupling", "program": "dft", "known_error": "In our tests on 11 semiconductors with no atom heavier than tellurium, r²SCAN's split-off energies were typically 5% under the measured ones (in Carrier and Wei, arXiv:cond-mat/0403409), while its gaps are usually too narrow, and its spin splittings have had only one test against measurement (Sakano et al., arXiv:1205.3005)."}, "notes": ["The bands, and so the gap, were made self-consistent with spin–orbit coupling, with no atom moved.", "Coordinates of k are in the reciprocal axes of the conventional cell.", "The remaining notes are on the crystal's structure and ground state.", "r²SCAN+rVV10 puts Cu's and Ag's filled d levels too high, so such a compound's gap is typically 0.6 to 1.1 eV too narrow, and can close."], "caution": "Some of these results are doubtful; see the notes after them.", "values": {"r²SCAN_gap_without_the_coupling_eV": 0.34, "r²SCAN_gap_with_the_coupling_eV": 0.33, "valence_top_at": "near k = (0.47, 0.47, 0)", "conduction_bottom_at": "zone-boundary point k = (0, 0, 1)", "valence_spin_splitting_meV": 35, "valence_spin_splitting_coefficient_α_eV_Å": 0.41, "conduction_spin_splitting_meV": 0, "conduction_spin_splitting_coefficient_α_eV_Å": "under 0.05"}, "structure": {"cell": {"a": 5.867, "c": 11.381}, "sites": [["Li", "2a", 0, 0, 0], ["Ag", "4d", 0, 0.5, 0.25], ["V", "2b", 0, 0, 0.5], ["Se", "8i", 0.2291, 0.2291, 0.3883]], "relaxed_in": "r²SCAN+rVV10", "starting_structure": "a calculated one from the Alexandria database"}, "ground_state": {"method": "r²SCAN+rVV10", "program": "dft", "energy_above_hull_meV_per_atom": 73, "magnetic_order": "none"}, "notes_on_the_results": {"notes": ["r²SCAN's gap with the coupling, 0.33 eV, is well under HSE06's with spin–orbit coupling, 0.85, which can make the spin splittings many times too large.", "Without the coupling, neither edge is a threefold level that lies clear of the other bands, so no split-off energy is given.", "Spins at the valence edge: the band's two branches lie 35 meV apart. The edge lies 0.047 Å⁻¹ from the zone-boundary point k = (0.5, 0.5, 0), where time reversal makes them meet, and 12 meV higher than the band there. Near that point they part by 2αk, with a linear coefficient α of 0.41 eV Å along [1 1 0] and next to nothing across it. The spins keep mostly to one axis, along [1 −1 0]. Their component along it makes up 100% of their squared length, with each direction of k weighted by its splitting squared. The points that are equivalent to it, or nearly, have other axes, and over them all the share is 50%. Rashba's pattern makes up 55% of the spins' squared length, with the same weights.", "Spins at the conduction edge: the band's two branches lie within 1 meV of each other. Near the zone-boundary point k = (0, 0, 1) they have no splitting that is linear in k, or one with a coefficient under 0.05 eV Å. The fit gives about 0.033, which is too small to be resolved here."]}, "run_times": {"this_property": ["r²SCAN single point, 2 runs (8 atoms): 9 s (75 k-points) and 15 s (200 k-points) on 4 vCPUs (Intel Xeon).", "r²SCAN single point with band energies, 2 runs (8 atoms, 147 k-points): 8 s (bands at 7 k-points) and 20 s (bands at 71 k-points) on 4 vCPUs (Intel Xeon).", "r²SCAN+SOC single point with band energies (8 atoms, 75 k-points, with a search for the band edges over many further k-points): 22 s on 16 vCPUs (Intel Xeon).", "Together these used 9.3 vCPU-minutes."]}}